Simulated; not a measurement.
{"material": "amorphous Zr₄₁Ti₂₅La₂₃Sr₁₁ oxide", "nominal_atomic_percent": {"La": 8.29, "O": 63.96, "Sr": 3.96, "Ti": 9.01, "Zr": 14.77}, "how_its_cells_were_made": "The learned potential PET-MAD-S 1.6 cooled 6 melts of about 99 atoms (starting temperature 3800 to 4400 K) at 84 to 98 K/ps, with its pressure corrected to DFT's, to 45% of their starting temperature, and then to 300 K in a few ps. VASP, in r²SCAN+rVV10 without spin, then relaxed each glass's atoms and volume at 0 K. Springs kept the hot anions from pairing. So fast a quench leaves more disorder than a real glass has, and the composition may really crystallise or unmix.", "cell": "Number 2 of 6. One cell's values scatter about the glass's.", "atoms_in_the_cell": {"La": 8, "O": 64, "Sr": 4, "Ti": 9, "Zr": 15}, "structure": {"method": "A learned potential's quench, last relaxed in r²SCAN+rVV10 by our DFT code.", "cubic_cell_side_angstrom": 11.168, "positions_angstrom": {"La": [[9.78, 5.31, 10.35], [9.71, 3.92, 2.94], [10.13, 0.19, 4.96], [2.78, 10.24, 8.66], [4.2, 2.21, 6.59], [4.54, 7.28, 10.87], [2.84, 4.9, 8.8], [1.82, 9.27, 5.4]], "O": [[0.24, 10.47, 6.83], [1.74, 5.15, 6.18], [10.76, 11.01, 2.15], [2.32, 2.84, 4.66], [3.71, 8.5, 1.53], [0.77, 2.01, 1.21], [10.39, 6.42, 3.35], [8.0, 3.75, 4.54], [2.29, 11.15, 1.88], [6.54, 8.46, 7.34], [0.31, 7.27, 5.51], [8.63, 9.3, 1.41], [7.88, 6.42, 9.26], [5.76, 6.9, 2.14], [4.91, 3.45, 8.66], [0.86, 6.4, 8.78], [11.04, 2.25, 4.03], [7.36, 0.16, 0.63], [7.09, 5.08, 7.01], [10.44, 4.31, 8.03], [5.87, 4.18, 2.72], [2.87, 2.76, 10.28], [1.89, 7.65, 3.48], [6.16, 2.29, 11.05], [3.5, 11.14, 5.97], [4.69, 0.56, 8.37], [8.73, 10.98, 6.92], [10.78, 4.57, 5.2], [1.17, 9.41, 0.21], [2.8, 8.17, 9.68], [9.59, 8.98, 4.28], [9.81, 11.01, 10.77], [8.33, 5.19, 1.3], [10.87, 7.11, 11.14], [10.91, 2.04, 6.63], [5.11, 10.8, 2.51], [6.2, 8.73, 10.47], [3.96, 9.18, 4.2], [0.42, 3.79, 10.36], [9.34, 7.01, 6.82], [0.92, 0.61, 9.41], [6.58, 1.72, 6.81], [9.68, 1.63, 8.91], [5.9, 5.28, 10.94], [3.22, 5.49, 3.5], [6.18, 10.46, 5.34], [4.71, 1.65, 4.19], [3.55, 8.5, 7.04], [1.93, 2.95, 7.5], [8.88, 9.02, 8.94], [8.92, 2.06, 1.17], [5.12, 6.89, 5.16], [4.94, 4.13, 5.39], [1.22, 11.1, 4.28], [8.24, 0.27, 3.33], [3.15, 2.77, 2.04], [7.96, 3.6, 9.5], [0.37, 9.13, 8.9], [2.78, 5.43, 11.06], [7.41, 0.11, 9.29], [4.85, 6.27, 8.34], [0.86, 4.59, 2.39], [7.85, 6.77, 4.46], [3.87, 11.07, 10.83]], "Sr": [[10.95, 8.44, 2.01], [8.63, 3.01, 6.92], [7.15, 9.02, 3.42], [6.45, 1.71, 2.36]], "Ti": [[9.6, 7.3, 4.79], [6.56, 5.37, 1.47], [4.64, 10.92, 4.55], [0.81, 3.21, 5.75], [0.96, 7.97, 10.07], [3.79, 10.35, 1.36], [8.98, 0.07, 1.73], [8.09, 7.67, 8.0], [4.98, 7.49, 6.9]], "Zr": [[6.7, 5.13, 5.07], [4.06, 3.64, 3.63], [1.89, 3.8, 0.72], [1.54, 1.52, 3.08], [8.14, 1.7, 10.46], [0.02, 5.92, 7.06], [1.17, 5.83, 4.07], [0.34, 2.52, 8.75], [4.58, 1.76, 10.05], [10.2, 10.69, 8.41], [6.43, 4.77, 8.95], [3.97, 7.41, 3.29], [7.83, 9.68, 10.71], [6.74, 11.07, 7.32], [0.59, 0.14, 0.32]]}}, "density": {"method": "The volume that VASP's r²SCAN+rVV10 gave after the learned potential's quench.", "known_error": "It was 4% from the measured density (root mean square) in 45 oxide glasses and dense films.", "g_per_cm3": 5.11}, "thermal_conductivity": {"method": "Calculated by the harmonic theory of Allen and Feldman, in r²SCAN+rVV10 without spin, by our plane-wave PAW DFT code. That relaxed the cell's atoms again at its volume, to 0.003 eV/Å, and found its force constants by perturbation theory, at 500 eV and Γ. They were interpolated to 4×4×4 wavevectors, with the long-ranged forces of the Born charges. A mode's diffusivity sums its couplings to the others by the heat flux, and we gave that sum's delta function a Gaussian's standard deviation of 1 meV, which is four spacings of the lower half of the modes. The modes have Bose–Einstein statistics, and the structure is frozen at every temperature. Anharmonicity, the long free paths of sound waves, any electrons' heat and a film's interfaces are left out.", "known_error": "It usually reads low, and it failed its check on films. For about 55 bulk oxide glasses at room temperature, it gave a median 0.8 of the measured value, and 0.65 to 1.1 for eight in ten. About a quarter of those were measured as diffusivities, which we multiplied by our own heat capacities. For 19 oxide and nitride films the median was 0.8 too, but that range was 0.5 to 1.6, and it predicted the changes between one laboratory's films no better than assuming none. In–Zn and In–Ga–Zn oxides read 0.45 to 0.75, and no oxide of Hf or Zr could be checked. Other temperatures are nearly unchecked, and the cold values can be much lower still, as Si₃N₄'s was at 100 K.", "at_300_k_w_per_m_k": 0.831, "along_x_y_and_z_at_300_k_w_per_m_k": [0.824, 0.809, 0.861], "by_temperature_w_per_m_k": {"100 K": 0.429, "150 K": 0.587, "200 K": 0.698, "250 K": 0.776, "300 K": 0.831, "400 K": 0.9, "500 K": 0.939, "600 K": 0.962}}, "dielectric_response": {"method": "Perturbation theory in r²SCAN+rVV10 by our DFT code, on a shifted 2×2×2 mesh, with the ions' part from the harmonic modes at Γ. One soft mode can dominate that part in a cell.", "known_error": "These weren't themselves checked against measurements. In 356 oxide cells both constants were a median 2% above those of a method in VASP, whose static constant erred by about 25% against measured oxides. That one was 1.6 to 1.8 times too high for five of nine films with much La or Zr, and only 0.4 to 0.6 of the four highest measured constants, those of Nb₂O₅, SrTa₂O₆, LaLuO₃ and a bismuth borate.", "electronic_dielectric_constant": 4.35, "static_dielectric_constant": 19.7, "mean_born_charges_e": {"La": 4.34, "O": -2.5, "Sr": 2.55, "Ti": 4.29, "Zr": 5.11}}, "run_times": ["r²SCAN+rVV10 relaxation, perturbation theory with a field and Allen–Feldman sums in our DFT code (100 atoms): 608 s on 16 vCPUs (AMD EPYC)."]}